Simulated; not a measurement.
{"formula": "PaPu6O12", "space_group": "R-3", "property": "magnetic ground state among collinear orders", "method": {"name": "r²SCAN+U (U = 1 eV on Pu)", "program": "dft", "known_error": "Our tests don't give its error for the magnetic order of a compound of Np or Pu, and it can choose the wrong order, or give one to a crystal that really has none. Its competing phases and elements may have used any of our builds. Put on one zero, their energies agreed within 0.13 meV per atom in nine of ten, but about one magnetic run in fifty ended in another state."}, "notes": ["The moments are spins alone, and a site's is that within a sphere whose radius is about 0.4 of its atom's shortest bond.", "A label such as O1 counts that element's sites, in the structure's order.", "The values with spin–orbit coupling rest on a further run, with no atom moved and the spins started along c. All the others leave it out. A small change in an actinide's spin doesn't show that the coupling matters little.", "The polarisation is averaged over about 0.1 eV.", "Few compounds of Pa have been made, so a missing competing phase is likelier than usual.", "The moments on plutonium are the spins alone, without the orbital moment, which opposes the spin and is usually as large or larger. The real moments on plutonium, and their order, may be quite different, or they may vanish. With five 5f electrons plutonium's real moment is about 1 μB at most, and with six it is zero, so a larger spin here doesn't mean a larger real moment."], "caution": "Some of these results are doubtful; see the notes after them.", "values": {"magnetic_order": "ferromagnetic", "kind_of_order_is_decided_in_this_method": true, "net_moment_μB_per_formula_unit": 29.0, "magnetisation_T": 1.15, "site_moments_μB": {"Pa": 0.06, "Pu": [4.31, 4.17], "O1": -0.05}, "spin_polarisation_at_fermi_level_percent": 100, "whole_band_gap_of_the_insulating_spin_eV": 4.03, "with_spin_orbit": {"sizes_of_spin_moments_μB": {"Pu": {"from": 4.02, "to": 4.14}}, "net_spin_moment_μB_per_formula_unit": 28.14}, "without_it_on_the_same_k_points": {"sizes_of_spin_moments_μB": {"Pu": {"from": 4.17, "to": 4.31}}, "net_spin_moment_μB_per_formula_unit": 29.0}, "list_of_orders": [{"order": "parallel spins", "energy_meV_per_magnetic_atom": 0}, {"order": "spins opposed in 38% of the Pu–Pu pairs at 3.77 Å and 4/9 at 4.17 Å", "energy_meV_per_magnetic_atom": 7.7}, {"order": "spins opposed in 38% of the Pu–Pu pairs at 3.77 Å and 2/3 at 4.17 Å", "energy_meV_per_magnetic_atom": 8.8}, {"order": "spins opposed in 48% of the Pu–Pu pairs at 3.77 Å and 2/3 at 4.17 Å", "energy_meV_per_magnetic_atom": 10.2}]}, "structure": {"cell": {"a": 10.262, "c": 9.671}, "sites": [["Pa", "3a", 0, 0, 0], ["Pu", "18f", 0.0444, 0.2533, 0.6504], ["O", "18f", 0.0349, 0.2237, 0.4008], ["O", "18f", 0.0396, 0.2031, 0.891]], "relaxed_in": "r²SCAN+U (U = 1 eV on Pu)", "starting_structure": "a calculated one from the Alexandria database"}, "ground_state": {"method": "r²SCAN+U", "program": "dft", "energy_above_hull_meV_per_atom": 1}, "notes_on_the_results": {"notes": ["By their coarse meshes of k-points, the list's energies can be several meV off.", "This is the lowest state found from nine collinear starts. The list's distances and energies, per Pu, are from rougher runs with fewer k-points, on the structure relaxed from parallel spins. The list leaves out further states, from +11.2 up.", "An order of the f orbitals shifts atoms by up to 0.03 Å, which is averaged out in the structure that is given. Before that averaging, half of Pu has 7 O at 2.31 to 2.66 Å and half has 7 O at 2.28 to 2.69 Å.", "The electrons with a U may settle in several states, and this is the lowest that a search found in this cell. The orbitals with a U have less symmetry than the starting structure, and the atoms were free to follow.", "The ground state's Fermi level lies less than 0.1 eV below a gap of about 0.8 eV, with 1 hole between them for every 19 atoms. It is a half-metal, with its gap in the minority spin. r²SCAN puts the filled 5f levels of protactinium too high and the empty ones too low, which can close a gap, and then makes its magnetic order and spin polarisation unreliable. Such salts are usually insulators, so the real crystal may well have a gap.", "Spin–orbit coupling takes the ground state's density of states at the Fermi level from 0.63 to 0.76 per eV per atom."]}}